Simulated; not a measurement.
{"material": "amorphous SiO₂/largely crystalline HfO₂ with an oxide layer of 75% Nb and 25% Y", "family": "dipole layers between amorphous silica and largely crystalline hafnia", "design": {"dopant": "Y", "codopant": "Nb", "share": 75}, "added_cations_1e14_per_cm2": {"Nb": 5.44, "Y": 1.81}, "method": "Learned potentials made this structure. NEP89 quenched the two films, and PET-MAD relaxed them, and then, with every mass set to 25 u, melted the middle of the stack at 5000 K, held it at 3200 K for 4.5 ps, cooled it to 1400 K in 9 ps and then to 100 K, and relaxed it. r²SCAN at 500 eV (PAW, Γ point, dipole correction) then relaxed it for up to 12 steps, towards 0.12 eV/Å. Atoms tagged 0 stayed where the potentials put them, and those tagged 2 moved as one body. The undoped stacks' and crystalline oxides' values were calculated beforehand in the DFT code, with the same PAW files. A threshold shift is the vacuum step of a blank, which is the same stack with a layer of HfO₂, less this stack's.", "check_against_measurements": "This method missed its check: for six elements, differences between mean shifts were 0.32 V off, where 0.25 was allowed and predicting no change gives 0.44. That supports a large change's direction, and not its size. The other quantities are unchecked. No measured shift was compared for Nb. Measured with Y alone, in other stacks: −0.14 V for 0.1 nm of its oxide, and −0.22 V for 0.7 nm (Zheng et al., IEEE Transactions on Electron Devices, 2022).", "limits": "There is no silicon channel, gate metal or fixed charge, and the layer was put at the interface by hand. The potentials have no explicit long-range electrostatics. PET-MAD's energies favour large dipoles more than r²SCAN's do, so it probably exaggerates differences between layers. The slab's free faces can set its gap. The melt's height is fixed by an assumed volume for each oxide, which the added thickness mostly repeats.", "note": "This is one small glass. Its step scatters from glass to glass by 0.6 to 1.2 V, depending on the layer, so only the mean of many is a prediction. A state's shares are as the DFT code divides it among the atoms, and another division would give other shares.", "zero_of_the_shifts": "The blank only adds HfO₂ to HfO₂, which should shift nothing, yet its vacuum step lies 0.26 ± 0.05 V from that of the stack with no layer, for an unknown cause. So the zero of these shifts is unsure by about that much, and those from the blank were mostly more negative than the measured ones. This layer's mean shift is negative from the blank and positive from the stack with no layer, so the calculation doesn't show which way it moves a threshold.", "threshold_shift_of_all_cells_V": {"mean": -0.268, "standard_error": 0.062, "cells": 126, "mean_from_the_stack_with_no_layer": 0.007}, "r2SCAN": {"vacuum_step_hafnia_less_silica_eV": -1.958, "slab_gap_eV": 3.436, "highest_filled_state_shares": {"Si": 0.0, "O": 0.94, "Hf": 0.05, "Nb": 0.01, "Y": 0.0}, "lowest_empty_state_shares": {"Si": 0.0, "O": 0.34, "Hf": 0.06, "Nb": 0.6, "Y": 0.0}, "threshold_shift_V": 0.711, "largest_force_left_eV_per_angstrom": 0.103, "dopants": {"Nb": {"effective_coordination_number": 4.67, "oxygen_bond_angstrom": 1.916, "share_of_its_oxygens_on_Si": 0.14, "share_of_its_oxygens_on_Hf": 0.86}, "Y": {"effective_coordination_number": 4.73, "oxygen_bond_angstrom": 2.226, "share_of_its_oxygens_on_Si": 0.22, "share_of_its_oxygens_on_Hf": 0.67}}, "Si_O_Si_bridges": 44, "oxygens_on_one_Si": 8, "O_O_bonds": 0}, "structure_from_the_learned_potentials": {"cell_angstrom": [10.5, 10.5, 30.0], "elements": "Si O O O O O O Si O Si O O Si O Si Si O O O O O O O Si O Si Si Si O Si O O Si O Si O O O Si Si O O O O O O Si Si O O O O O O Si Si O O O O O Si Si O O O O Si O Si O Si Hf O O Hf O O Hf Hf Hf O O Hf O O Hf O O O O O O Hf Hf O O Hf O O O O O O O O Hf O O Hf O O Hf Hf O O Hf O O O O O O Hf O Hf O O O Hf O O O Hf Hf Hf Hf O O O O O Hf Hf O O Nb O O O Nb O O O O O Nb O O Nb O O O Y Y Nb O O O Nb", "tags": "11101010101011101001100101010110001111101001011000011100110100110100000121111222111222112121221211121112111222122122121122212111121221212121222211111111111111111111111111", "positions_angstrom": [[7.552, 4.275, 12.124], [1.601, 8.813, 9.655], [1.161, 0.15, 17.038], [4.388, 4.452, 6.344], [1.901, 7.245, 11.723], [7.135, 4.186, 6.277], [0.923, 8.959, 14.74], [8.097, 5.47, 6.653], [7.631, 2.905, 12.934], [2.338, 1.19, 6.089], [6.51, 1.048, 10.116], [5.652, 2.505, 7.722], [5.667, 7.593, 9.914], [6.999, 6.667, 10.099], [10.096, 4.994, 13.406], [0.326, 8.301, 8.714], [9.839, 7.583, 16.133], [5.387, 7.601, 8.322], [7.51, 8.94, 7.255], [6.982, 10.115, 12.696], [3.989, 6.291, 13.06], [2.685, 3.723, 8.056], [7.8, 0.941, 7.846], [1.824, 3.707, 11.397], [9.202, 10.196, 5.7], [6.079, 10.47, 11.305], [0.176, 9.542, 6.031], [3.258, 6.375, 11.595], [9.549, 5.746, 5.952], [3.33, 1.3, 11.375], [0.688, 4.186, 12.47], [5.148, 8.707, 6.06], [6.307, 1.23, 8.493], [0.181, 9.492, 7.645], [0.852, 8.251, 11.016], [6.166, 5.061, 12.443], [0.156, 6.462, 13.88], [4.338, 6.996, 10.586], [7.324, 5.241, 9.382], [5.132, 10.328, 6.316], [8.786, 5.278, 12.514], [1.743, 5.409, 6.116], [5.978, 4.854, 8.558], [2.742, 4.971, 10.987], [0.517, 6.892, 7.923], [3.394, 1.596, 9.763], [5.58, 6.182, 13.432], [0.481, 6.482, 6.349], [0.49, 7.967, 5.564], [2.345, 2.781, 5.631], [3.814, 0.568, 5.771], [5.924, 9.061, 10.541], [10.002, 7.858, 10.075], [10.015, 1.034, 13.334], [2.765, 4.144, 6.486], [6.256, 7.944, 6.991], [7.645, 4.125, 10.497], [6.295, 7.628, 13.13], [8.501, 5.274, 8.228], [4.713, 0.632, 11.884], [6.557, 0.323, 5.654], [7.849, 10.387, 6.584], [7.217, 8.811, 13.713], [6.614, 9.246, 18.292], [1.267, 0.123, 5.459], [1.277, 2.94, 10.021], [5.297, 0.058, 7.942], [2.272, 2.344, 8.802], [1.971, 1.234, 7.672], [5.749, 4.013, 7.168], [7.004, 6.656, 6.373], [10.177, 7.849, 14.564], [9.95, 2.263, 24.106], [1.963, 0.218, 20.888], [6.057, 5.672, 19.114], [8.073, 5.867, 19.678], [4.716, 0.144, 20.485], [3.553, 4.011, 24.532], [2.11, 7.51, 23.011], [4.701, 5.76, 24.099], [1.761, 1.984, 16.325], [5.951, 0.734, 16.603], [3.75, 9.509, 18.055], [9.949, 5.762, 24.114], [5.95, 5.761, 22.514], [5.992, 0.509, 24.48], [1.075, 2.138, 20.275], [1.816, 4.02, 20.965], [8.801, 7.513, 24.541], [1.496, 8.785, 18.818], [8.804, 0.519, 24.54], [9.922, 3.211, 20.518], [8.802, 4.011, 24.536], [4.699, 9.257, 24.104], [0.121, 8.994, 20.226], [0.7, 9.255, 22.529], [3.706, 9.358, 15.576], [8.2, 2.548, 20.079], [4.397, 4.599, 17.337], [0.744, 4.013, 24.479], [7.272, 7.558, 20.832], [3.692, 2.101, 16.841], [1.754, 4.071, 16.377], [3.228, 9.259, 22.717], [7.416, 4.225, 20.922], [0.734, 2.321, 18.284], [1.171, 5.808, 20.361], [8.48, 2.263, 22.717], [0.744, 0.512, 24.479], [7.366, 7.512, 23.007], [0.261, 9.105, 12.224], [3.552, 7.51, 24.531], [9.951, 9.261, 24.116], [4.863, 5.936, 20.591], [8.479, 9.264, 22.73], [3.224, 5.76, 22.715], [6.38, 9.363, 20.311], [0.707, 2.261, 22.523], [8.533, 4.244, 18.629], [4.553, 4.006, 21.076], [0.698, 5.765, 22.527], [3.231, 2.259, 22.722], [5.993, 4.017, 24.479], [6.14, 5.614, 16.908], [3.553, 0.508, 24.535], [3.191, 9.283, 20.028], [1.899, 7.686, 20.943], [3.138, 2.2, 19.685], [5.896, 2.438, 19.164], [7.367, 0.513, 23.012], [4.669, 7.991, 20.443], [8.478, 5.763, 22.726], [5.992, 7.507, 24.475], [8.302, 8.556, 17.034], [7.364, 4.013, 23.007], [2.1, 8.937, 16.728], [4.699, 2.26, 24.111], [6.66, 3.544, 16.421], [5.953, 2.267, 22.529], [0.85, 5.285, 18.449], [0.743, 7.512, 24.489], [5.953, 9.256, 22.522], [2.115, 4.01, 23.006], [2.116, 0.509, 23.008], [7.403, 0.571, 20.861], [2.415, 6.907, 16.696], [5.477, 2.363, 17.251], [9.642, 4.155, 14.733], [3.12, 5.845, 19.442], [10.107, 2.129, 16.206], [5.199, 9.251, 16.677], [8.795, 8.438, 13.885], [5.896, 5.815, 14.968], [7.864, 6.585, 17.637], [8.302, 1.686, 18.25], [2.878, 2.68, 12.113], [9.801, 0.725, 17.799], [9.367, 9.206, 18.569], [5.241, 7.444, 16.944], [2.638, 5.323, 17.54], [1.978, 1.088, 14.586], [2.164, 0.267, 11.842], [9.89, 6.943, 20.162], [8.58, 2.032, 14.578], [10.0, 4.206, 17.01], [1.001, 0.032, 13.335], [6.783, 9.005, 15.331], [10.186, 0.541, 19.875], [8.895, 10.387, 16.328], [4.658, 2.23, 20.607]]}, "structure_after_r2SCAN": {"cell_angstrom": [10.5, 10.5, 30.0], "elements": "Si O O O O O O Si O Si O O Si O Si Si O O O O O O O Si O Si Si Si O Si O O Si O Si O O O Si Si O O O O O O Si Si O O O O O O Si Si O O O O O Si Si O O O O Si O Si O Si Hf O O Hf O O Hf Hf Hf O O Hf O O Hf O O O O O O Hf Hf O O Hf O O O O O O O O Hf O O Hf O O Hf Hf O O Hf O O O O O O Hf O Hf O O O Hf O O O Hf Hf Hf Hf O O O O O Hf Hf O O Nb O O O Nb O O O O O Nb O O Nb O O O Y Y Nb O O O Nb", "tags": "11101010101011101001100101010110001111101001011000011100110100110100000121111222111222112121221211121112111222122122121122212111121221212121222211111111111111111111111111", "positions_angstrom": [[7.456, 4.206, 11.994], [1.601, 8.777, 9.655], [1.008, 0.21, 16.847], [4.388, 4.452, 6.344], [1.874, 7.208, 11.709], [7.135, 4.186, 6.277], [0.755, 8.985, 14.563], [8.097, 5.47, 6.653], [7.469, 2.82, 12.763], [2.338, 1.19, 6.089], [6.478, 1.067, 10.112], [5.652, 2.505, 7.722], [5.651, 7.577, 9.908], [6.992, 6.659, 10.097], [9.975, 4.964, 13.281], [0.326, 8.301, 8.714], [9.714, 7.596, 15.956], [5.387, 7.601, 8.322], [7.51, 8.94, 7.255], [6.926, 10.13, 12.624], [3.943, 6.228, 13.02], [2.685, 3.723, 8.056], [7.8, 0.941, 7.846], [1.769, 3.686, 11.358], [9.202, 10.196, 5.7], [6.01, 10.477, 11.25], [0.176, 9.542, 6.031], [3.222, 6.333, 11.554], [9.549, 5.746, 5.952], [3.282, 1.302, 11.33], [0.608, 4.156, 12.399], [5.148, 8.707, 6.06], [6.307, 1.23, 8.493], [0.181, 9.492, 7.645], [0.825, 8.185, 10.981], [6.063, 4.992, 12.273], [0.046, 6.437, 13.728], [4.318, 6.964, 10.567], [7.322, 5.243, 9.357], [5.132, 10.328, 6.316], [8.675, 5.228, 12.372], [1.743, 5.409, 6.116], [5.978, 4.854, 8.558], [2.694, 4.94, 10.941], [0.517, 6.892, 7.923], [3.429, 1.643, 9.741], [5.556, 6.152, 13.257], [0.481, 6.482, 6.349], [0.49, 7.967, 5.564], [2.345, 2.781, 5.631], [3.814, 0.568, 5.771], [5.871, 9.068, 10.492], [9.981, 7.821, 10.041], [9.891, 1.057, 13.098], [2.765, 4.144, 6.486], [6.256, 7.944, 6.991], [7.618, 4.05, 10.389], [6.22, 7.598, 12.854], [8.501, 5.274, 8.228], [4.642, 0.608, 11.861], [6.557, 0.323, 5.654], [7.849, 10.387, 6.584], [7.112, 8.752, 13.524], [6.388, 9.24, 17.976], [1.267, 0.123, 5.459], [1.24, 2.898, 9.995], [5.297, 0.058, 7.942], [2.272, 2.344, 8.802], [1.971, 1.234, 7.672], [5.749, 4.013, 7.168], [7.004, 6.656, 6.373], [10.058, 7.831, 14.382], [9.684, 2.303, 23.749], [1.684, 0.239, 20.53], [5.818, 5.724, 18.857], [7.837, 5.911, 19.415], [4.455, 0.181, 20.168], [3.286, 4.052, 24.176], [1.843, 7.55, 22.654], [4.434, 5.8, 23.742], [1.608, 2.015, 16.054], [5.773, 0.65, 16.224], [3.542, 9.494, 17.758], [9.682, 5.802, 23.758], [5.684, 5.801, 22.157], [5.726, 0.55, 24.123], [0.826, 2.204, 19.936], [1.572, 4.068, 20.609], [8.534, 7.553, 24.184], [1.246, 8.793, 18.494], [8.537, 0.559, 24.184], [9.664, 3.31, 20.097], [8.535, 4.051, 24.179], [4.432, 9.298, 23.748], [-0.11, 9.046, 19.896], [0.433, 9.295, 22.172], [3.515, 9.314, 15.274], [7.945, 2.579, 19.693], [4.194, 4.669, 17.003], [0.477, 4.054, 24.122], [7.061, 7.629, 20.497], [3.541, 2.134, 16.54], [1.574, 4.088, 16.031], [2.961, 9.299, 22.36], [7.166, 4.228, 20.587], [0.502, 2.423, 17.96], [0.932, 5.851, 19.977], [8.213, 2.303, 22.36], [0.477, 0.552, 24.122], [7.099, 7.552, 22.65], [0.169, 9.041, 12.149], [3.285, 7.55, 24.174], [9.684, 9.302, 23.759], [4.55, 5.96, 20.249], [8.212, 9.304, 22.373], [2.958, 5.801, 22.359], [6.127, 9.394, 19.966], [0.44, 2.301, 22.166], [8.139, 4.305, 18.243], [4.284, 4.023, 20.753], [0.432, 5.805, 22.17], [2.964, 2.299, 22.365], [5.726, 4.057, 24.122], [6.024, 5.555, 16.689], [3.286, 0.548, 24.178], [2.947, 9.308, 19.706], [1.66, 7.723, 20.601], [2.896, 2.218, 19.337], [5.674, 2.44, 18.81], [7.1, 0.553, 22.656], [4.425, 8.021, 20.13], [8.211, 5.803, 22.369], [5.725, 7.547, 24.118], [8.115, 8.558, 16.741], [7.097, 4.053, 22.65], [1.886, 8.96, 16.426], [4.432, 2.3, 23.755], [6.45, 3.496, 16.051], [5.686, 2.307, 22.172], [0.632, 5.327, 18.08], [0.476, 7.553, 24.132], [5.687, 9.296, 22.165], [1.848, 4.05, 22.65], [1.849, 0.549, 22.651], [7.143, 0.611, 20.502], [2.203, 6.954, 16.312], [5.341, 2.275, 16.878], [9.451, 4.141, 14.575], [2.867, 5.9, 19.079], [9.97, 2.073, 15.881], [4.987, 9.156, 16.387], [8.676, 8.381, 13.701], [6.022, 5.86, 14.761], [7.657, 6.675, 17.436], [8.11, 1.76, 17.842], [2.823, 2.666, 12.094], [9.616, 0.739, 17.473], [9.125, 9.285, 18.279], [5.006, 7.357, 16.661], [2.436, 5.368, 17.146], [1.881, 1.031, 14.39], [2.066, 0.277, 11.663], [9.658, 6.986, 19.828], [8.366, 1.888, 14.373], [9.777, 4.14, 16.775], [0.868, 0.056, 13.123], [6.624, 8.892, 15.112], [9.928, 0.631, 19.541], [8.72, 10.387, 15.989], [4.421, 2.258, 20.249]]}, "run_times": ["melt and quench of 2 cells with the learned potential PET-MAD, 64 runs (170 atoms): 3,307 to 7,091 s each on 4 vCPUs (AMD EPYC, Intel Xeon).", "r²SCAN relaxation, 127 runs (170 atoms): 112 to 1,051 s each on 16 vCPUs (AMD EPYC, Intel Xeon).", "HSE06 single point, 4 runs (170 atoms): 429 to 949 s each on 16 vCPUs (AMD EPYC, Intel Xeon)."]}